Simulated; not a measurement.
{"formula": "Co3Mn5O16", "space_group": "Cm", "property": "electric field gradients and quadrupole couplings", "method": {"name": "r²SCAN+U (U = 2.3 eV on Co and 1.7 eV on Mn)", "program": "dft", "known_error": "In our tests on 74 crystals, none a known magnet or with a U, 83 quadrupole couplings lay typically 10% from the measured ones, but small ones can be far off, and in four salts with nearly degenerate d orbitals Fe's Mössbauer splittings were mostly 1.6 to 3 times too large."}, "notes": ["The gradients are for atoms at rest. Vzz is the tensor's principal value of largest size. A coupling is the size of eQVzz/h, for the isotope's tabulated quadrupole moment Q (Stone, IAEA, INDC(NDS)-0833, 2021). A site's number counts its element's sites in the structure's order.", "The gradients are those of the magnetic state, whose order, uneven filling of the orbitals or slight distortion can give a site a gradient or an asymmetry that the structure's symmetry forbids. Where it makes a site's atoms differ, the largest is given. An NQR line leaves out the hyperfine field of that order, which would split it.", "The remaining notes are on the crystal's structure and ground state.", "In our tests on oxides, the gap in r²SCAN with a U missed measured ones by 0.5 eV on average, and was about as often too wide as too narrow.", "r²SCAN+U can choose the wrong magnetic order, or give one to a crystal that really has none."], "caution": "Some of these results are doubtful; see the notes after them.", "structure": {"cell": {"a": 9.689, "b": 5.611, "c": 8.643, "beta": 90.84}, "sites": [["Co", "2a", 0, 0, 0], ["Co", "4b", 0.0829, 0.2509, 0.4989], ["Mn", "2a", 0.3337, 0, 0.4943], ["Mn", "2a", 0.5001, 0, 0.224], ["Mn", "2a", 0.8333, 0, 0.7216], ["Mn", "4b", 0.2505, 0.2509, 0.9951], ["O", "2a", 0.0016, 0, 0.6021], ["O", "2a", 0.1652, 0, 0.3876], ["O", "2a", 0.1658, 0, 0.8871], ["O", "2a", 0.334, 0, 0.1081], ["O", "2a", 0.4996, 0, 0.6076], ["O", "2a", 0.6467, 0, 0.3727], ["O", "2a", 0.6858, 0, 0.8638], ["O", "2a", 0.8329, 0, 0.1076], ["O", "4b", 0.0827, 0.2486, 0.1058], ["O", "4b", 0.2488, 0.2503, 0.6059], ["O", "4b", 0.409, 0.2814, 0.8679], ["O", "4b", 0.428, 0.2224, 0.3668]], "relaxed_in": "r²SCAN+U (U = 2.3 eV on Co and 1.7 eV on Mn)", "starting_structure": "a calculated one from the Materials Project"}, "values": {"sites": {"Co1": {"Vzz_1e21_V_per_m2": -15.4, "asymmetry": 0.21, "Vzz_axis": "towards a neighbouring O", "isotope": "59Co", "quadrupole_coupling_size_MHz": 157, "highest_NQR_line_MHz": 33.4}, "Co2": {"Vzz_1e21_V_per_m2": -17.0, "asymmetry": 0.21, "Vzz_axis": "towards a neighbouring O", "isotope": "59Co", "quadrupole_coupling_size_MHz": 173, "highest_NQR_line_MHz": 36.9}, "Mn1": {"Vzz_1e21_V_per_m2": -3.83, "asymmetry": 0.16, "isotope": "55Mn", "quadrupole_coupling_size_MHz": 30.5, "highest_NQR_line_MHz": 9.12}, "Mn2": {"Vzz_1e21_V_per_m2": -1.46, "asymmetry": 0.43, "isotope": "55Mn", "quadrupole_coupling_size_MHz": 11.7, "highest_NQR_line_MHz": 3.39}, "Mn3": {"Vzz_1e21_V_per_m2": -1.39, "asymmetry": 0.95, "isotope": "55Mn", "quadrupole_coupling_size_MHz": 11.1, "highest_NQR_line_MHz": 2.96}, "Mn4": {"Vzz_1e21_V_per_m2": -2.35, "asymmetry": 0.69, "isotope": "55Mn", "quadrupole_coupling_size_MHz": 18.8, "highest_NQR_line_MHz": 5.23}, "O1": {"Vzz_1e21_V_per_m2": -8.98, "asymmetry": 0.16, "isotope": "17O", "quadrupole_coupling_size_MHz": 5.56, "highest_NQR_line_MHz": 1.66}, "O2": {"Vzz_1e21_V_per_m2": -4.74, "asymmetry": 0.46, "isotope": "17O", "quadrupole_coupling_size_MHz": 2.93, "highest_NQR_line_MHz": 0.848}, "O3": {"Vzz_1e21_V_per_m2": -3.91, "asymmetry": 0.85, "isotope": "17O", "quadrupole_coupling_size_MHz": 2.42, "highest_NQR_line_MHz": 0.656}, "O4": {"Vzz_1e21_V_per_m2": -8.6, "asymmetry": 0.43, "isotope": "17O", "quadrupole_coupling_size_MHz": 5.33, "highest_NQR_line_MHz": 1.54}, "O5": {"Vzz_1e21_V_per_m2": -4.69, "asymmetry": 0.47, "isotope": "17O", "quadrupole_coupling_size_MHz": 2.91, "highest_NQR_line_MHz": 0.838}, "O6": {"Vzz_1e21_V_per_m2": -4.99, "asymmetry": 0.38, "isotope": "17O", "quadrupole_coupling_size_MHz": 3.09, "highest_NQR_line_MHz": 0.902}, "O7": {"Vzz_1e21_V_per_m2": -4.07, "asymmetry": 0.5, "isotope": "17O", "quadrupole_coupling_size_MHz": 2.52, "highest_NQR_line_MHz": 0.724}, "O8": {"Vzz_1e21_V_per_m2": -4.05, "asymmetry": 0.81, "isotope": "17O", "quadrupole_coupling_size_MHz": 2.51, "highest_NQR_line_MHz": 0.685}, "O9": {"Vzz_1e21_V_per_m2": -8.82, "asymmetry": 0.51, "isotope": "17O", "quadrupole_coupling_size_MHz": 5.46, "highest_NQR_line_MHz": 1.57}, "O10": {"Vzz_1e21_V_per_m2": -8.32, "asymmetry": 0.55, "isotope": "17O", "quadrupole_coupling_size_MHz": 5.15, "highest_NQR_line_MHz": 1.47}, "O11": {"Vzz_1e21_V_per_m2": -4.92, "asymmetry": 0.68, "isotope": "17O", "quadrupole_coupling_size_MHz": 3.04, "highest_NQR_line_MHz": 0.849}, "O12": {"Vzz_1e21_V_per_m2": -4.99, "asymmetry": 0.57, "isotope": "17O", "quadrupole_coupling_size_MHz": 3.09, "highest_NQR_line_MHz": 0.877}}}, "ground_state": {"method": "r²SCAN+U", "program": "dft", "energy_above_hull_meV_per_atom": 99, "magnetic_order": "ferrimagnetic"}, "notes_on_the_results": {"notes": ["By Löwdin's projections, Co1's d orbitals hold 7.10 electrons, and dxy + dx²−y² − (dxz + dyz)/2 − dz² is −0.50, with z along the axis of Vzz; Co2's d orbitals hold 7.09 electrons, and dxy + dx²−y² − (dxz + dyz)/2 − dz² is −0.53, with z along the axis of Vzz. These counts move charge from anions to cations, so they compare only between sites with like neighbours, and to about 0.03 electron. A positive imbalance makes Vzz more positive, but uneven p orbitals, which aren't counted, often outweigh it.", "Where the asymmetry is near 1, Vzz's sign and axis say little.", "The remaining notes are on the crystal's structure and ground state.", "The electrons with a U may settle in several states, and this is the lowest that a search found in this cell."]}, "run_times": {"this_property": ["r²SCAN+U single point with electric field gradients (24 atoms, 196 k-points, spin-polarised): 1.8 min on 16 vCPUs (AMD EPYC).", "r²SCAN+U single point (24 atoms, 196 k-points, spin-polarised): 2.0 min on 16 vCPUs (AMD EPYC).", "Together these used 61 vCPU-minutes."]}}